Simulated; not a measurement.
{"formula": "BiTeAt", "space_group": "P3m1", "property": "refractive index and optical absorption", "method": {"name": "r²SCAN+rVV10 by independent particles, moved to HSE06's gap, without excitons, local fields, phonons or spin–orbit coupling", "program": "dft", "known_error": "In our test on PbTe, whose gap spin–orbit coupling nearly closes, this method falsely made it a solar cell of 28% efficiency."}, "notes": ["Local fields would lower the index and the absorption most for light polarised perpendicular to its layers. In our tests on four layered semiconductors, that index less the one within the layers was 0.2 to 0.6 too high, so a large birefringence may be half the real one, and a small one many times too small or of the wrong sign.", "The onsets share the error of HSE06's gap. In our tests on 56 compounds of Tl, Pb or Bi, HSE06 without spin–orbit coupling missed the measured gap by 0.5 eV on average, and was usually too wide.", "The remaining notes are on the crystal's structure and ground state.", "Nearly all the compounds of At from which the hull is built are copies of like elements' compounds, so a missing competing phase is likelier than usual.", "Spin–orbit coupling, left out unless a result names it, is strong in At. In our r²SCAN tests it raised four astatides' formation energies by 0.2 eV per At atom, lowered KAtF₄'s by as much, and narrowed the astatides' gaps by up to 0.9 eV.", "The ground state's two gaps alone don't show whether spin–orbit coupling has inverted the bands.", "Without spin–orbit coupling, the gap in r²SCAN+rVV10 of a compound of Pb, Bi or Po can be far wider than the real one, as it is in PbTe and Bi₂Te₃.", "With spin–orbit coupling a gap in r²SCAN+rVV10 is usually too narrow, unless the bands are inverted, so it needn't be nearer the real one than the gap without."], "caution": "Some of these results are doubtful; see the notes after them.", "values": {"refractive_index_at_long_wavelengths": 3.64, "electronic_permittivity": 13.2, "refractive_index_at_589_nm": 5.13, "refractive_index_at_589_nm_by_polarisation": {"across c": 5.44, "along c": 4.46}, "birefringence_at_long_wavelengths": 0.186, "birefringence_at_589_nm": 0.987, "abbe_number": null, "onset_of_direct_absorption_at_1_per_μm_eV": 1.54, "onset_above_band_gap_eV": 0.08, "onset_of_direct_absorption_at_10_per_μm_eV": 1.94, "direct_absorption_at_589_nm_per_μm": 16, "efficiency_of_an_ideal_solar_cell_0.5_μm_thick_by_direct_absorption_percent": 29.4}, "structure": {"cell": {"a": 4.392, "c": 7.076}, "sites": [["Bi", "1a", 0, 0, 0], ["Te", "1b", "1/3", "2/3", 0.2387], ["At", "1c", "2/3", "1/3", 0.6922]], "relaxed_in": "r²SCAN+rVV10", "starting_structure": "a guess, made by putting other elements into another crystal's structure, with its cell estimated from like compounds, by learned potentials and a fit to DFT's volumes"}, "ground_state": {"method": "r²SCAN+rVV10", "program": "dft", "energy_above_hull_meV_per_atom": 0, "magnetic_order": "none"}, "notes_on_the_results": {"notes": ["Spin–orbit coupling takes much of HSE06's gap, so this spectrum, which lacks it, may be far from the real one.", "Every transition is moved up by 0.18 eV, which makes the least direct gap 1.50 eV, as in HSE06. The band gap in HSE06 is 1.46 eV, and without phonons nothing is absorbed between the two.", "The transition across r²SCAN+rVV10's least direct gap, at A, is allowed: its Kane energy 2|p|²/m is 1.10 eV, as a mean over polarisations (0.00 across c and 3.3 along c).", "The polarisations' onsets lie close together: their spread, from where one reaches 1 per μm to where all do, is 0.04 eV.", "Up to 9 eV, the mean ε₂, smoothed by 0.1 eV, has peaks of 26 at 3.2 eV and 5.1 at 7.8 eV.", "Light of 589 nm lies above the direct gap, so the index there is the real part of a complex one, which we haven't tested and which can change fast with the wavelength. The mean index rises by 0.1462 from 656 to 486 nm, for an Abbe number of 28.4, which doesn't count, since the crystal absorbs at or near those wavelengths.", "Sunlight (AM1.5G) offers 30.4 mA/cm² above the band gap of 1.46 eV, of which a film 500 nm thick on a mirror, with no reflection at its front, absorbs 27.5. With only the radiative loss of a perfect absorber with that gap, a film's efficiency would be 29.4%.", "Spin–orbit coupling, which is left out, narrows the least direct gap by 1.42 eV, and may move the onsets by as much. A solar cell's efficiency could be far from this one.", "Spin–orbit coupling may invert these bands, which would make this spectrum's edge false."]}, "run_times": {"this_property": ["HSE06 single point with band energies (3 atoms, 144 k-points, bands at 1 k-point): 22 s on 16 vCPUs (Intel Xeon).", "r²SCAN+rVV10 single point with independent-particle optics, 2 runs (3 atoms, 196 k-points): 15 s (1 k-point for the optics, 7 empty bands) and 4.0 min (21 empty bands, k·p interpolation between the k-points) on 4 vCPUs (Intel Xeon).", "Together these used 23 vCPU-minutes."]}}